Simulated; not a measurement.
{"material": "YAg on SiGe(001)", "family": "metallic compounds on silicon and germanium", "design": {"semiconductor": "SiGe", "face": "(001)", "contact": "YAg"}, "name": "YAg on SiGe(001)", "semiconductor": "SiGe", "semiconductor_face": "(001)", "contact": "YAg", "contact_structure": "relaxed from COD 1509564", "contact_space_group": "Pm-3m", "spin": "none, so any magnetic order is left out", "terminating_element": null, "segregated_element": null, "method": "Periodic cells of alternating semiconductor and contact, each with two interfaces and its own orientation of the contact, which takes the strain. The learned potential PET-MAD chose each cell's endings and arrangement. Our DFT code then relaxed all but the semiconductor's middle in r²SCAN (PAW, 480 eV). A barrier joins r²SCAN's Fermi level to the bulk's HSE06 band edges through the electrostatic potential in that middle, with spin–orbit coupling in the valence edge. It and the interface energy are means of the cell's two interfaces. The interface energy is against the bulk semiconductor and the strained contact, whose strain energy is the learned potential's, at the chemical potentials given, which are in the middle of any range that is left free, and against the pure element for any added atoms. That with no reservoir has each cell at the potentials that favour it least, of those that the two crystals allow. A relaxation has settled once its forces are under 0.12 eV/Å and the next step promises under 0.03 eV, or once they are under 0.35 eV/Å and two steps have gained under 0.03 eV.", "check_against_measurements": {"summary": "This method failed its comparison with measurements on such contacts. Against published barriers of 12 compound contacts on Si and Ge, half of them sputtered nitrides and most with one reading, it was 0.30 eV off (root mean square). The difference between two contacts was 0.36 eV off, which is worse than the 0.26 eV of predicting none, and had the right sign in only 7 of 18 pairs that differ by 0.2 eV or more. Three of the nitrides, including the worst miss, had an amorphous layer at the interface, which the calculation lacks, but it fails without them too. SiGe and interface energies are unchecked. So these values are this method's, and aren't known to be a real contact's.", "properties": {}}, "notes": ["every interface is clean and at 0 K; the search lets the outer 3 to 4 Å of each crystal mix, which for a reactive metal can take up most or all of the contact, as that may be only 11 Å thick", "the search is short and can miss the lowest arrangement, and the barriers have no image lowering or band bending", "the k-mesh is shifted to leave out the zone's centre, so states at a band's very edge aren't sampled; a negative barrier means that the Fermi level lies in the band, and its size is rough", "VASP supplied the band edges' small steps from the k-mesh to the true extrema, and the spin–orbit shift", "SiGe is an ordered crystal, which stands for the alloy with equal parts"], "caution": "Some of these results are doubtful; see the notes after them.", "electron_barrier_eV": 0.27, "hole_barrier_eV": 0.76, "hse06_band_gap_eV": 1.03, "interface_energy_J_per_m2": -0.73, "interface_energy_with_no_reservoir_J_per_m2": -0.48, "values_are": "means over the cells", "cells_without_a_result": 0, "barrier_standard_error_eV": 0.13, "barrier_standard_error_is": "from the difference between a cell's two interfaces", "chemical_potentials_against_the_elements_eV": {"Si": 0.01, "Ge": 0.01, "Y": -0.34, "Ag": -0.34}, "cells": [{"contact_face": "(100)", "contact_strains_percent": [-3.2, -3.2], "area_angstrom2": 61.5, "formula": "Ag14Ge35Si33Y20", "electron_barrier_eV": 0.24, "hole_barrier_eV": 0.79, "interface_energy_J_per_m2": -0.89, "rough_electron_barriers_at_the_semiconductors_upper_and_lower_faces_from_the_field_in_its_middle_eV": [0.48, 0.0], "k_mesh": [4, 4, 1], "largest_force_eV_per_angstrom": 0.038, "relaxation_settled": true, "thickest_mixed_layer_angstrom": 5.0, "contact_atoms": 34, "contact_atoms_over_3.6_angstrom_from_the_semiconductors": 7, "structure_from_the_learned_potential": {"lattice_angstrom": [[7.841, 0.0, 0.0], [0.0, 7.841, 0.0], [3.15, 1.165, 36.074]], "species": ["Si", "Ag", "Ag", "Ag", "Y", "Ag", "Ge", "Ge", "Y", "Y", "Y", "Y", "Si", "Si", "Si", "Si", "Ge", "Ge", "Ge", "Ge", "Si", "Si", "Si", "Si", "Ge", "Ge", "Ge", "Ge", "Si", "Si", "Si", "Si", "Ge", "Ge", "Ge", "Ge", "Si", "Si", "Si", "Si", "Ge", "Ge", "Ge", "Ge", "Si", "Si", "Si", "Si", "Ge", "Ge", "Ge", "Ge", "Si", "Si", "Si", "Si", "Ge", "Ge", "Ge", "Ge", "Si", "Si", "Si", "Si", "Ge", "Ge", "Ge", "Ge", "Si", "Si", "Y", "Si", "Si", "Ge", "Ge", "Y", "Y", "Y", "Y", "Ge", "Ag", "Ge", "Ag", "Ag", "Ag", "Ge", "Ag", "Y", "Y", "Y", "Y", "Y", "Ag", "Ag", "Ag", "Ag", "Ag", "Y", "Y", "Y", "Y", "Y"], "cartesian_positions_angstrom": [[2.138, 7.511, -12.864], [3.341, 3.515, -13.781], [4.394, 8.928, -13.195], [7.114, 4.488, -12.775], [1.359, 2.274, -12.172], [1.81, 5.3, -11.841], [6.354, 1.99, -11.623], [5.871, 6.089, -11.315], [3.882, 7.878, -10.403], [4.107, 3.842, -10.553], [-0.084, 3.998, -9.712], [7.885, 7.758, -9.912], [2.038, 2.015, -9.291], [2.136, 5.808, -9.21], [5.787, 1.91, -9.109], [5.76, 5.909, -8.93], [2.051, 3.897, -7.68], [2.063, 0.01, -7.71], [5.794, 3.866, -7.569], [5.842, 0.042, -7.559], [3.882, 3.919, -6.192], [3.902, 0.006, -6.21], [0.026, 3.912, -6.284], [0.059, 0.0, -6.285], [3.921, 5.881, -4.852], [3.921, 1.96, -4.852], [0.0, 5.881, -4.852], [0.0, 1.96, -4.852], [5.881, 1.96, -3.465], [5.881, 5.881, -3.465], [1.96, 1.96, -3.465], [1.96, 5.881, -3.465], [5.881, 3.921, -2.079], [5.881, 0.0, -2.079], [1.96, 3.921, -2.079], [1.96, 0.0, -2.079], [0.0, 0.0, -0.693], [0.0, 3.921, -0.693], [3.921, 0.0, -0.693], [3.921, 3.921, -0.693], [0.0, 1.96, 0.693], [0.0, 5.881, 0.693], [3.921, 1.96, 0.693], [3.921, 5.881, 0.693], [1.96, 5.881, 2.079], [1.96, 1.96, 2.079], [5.881, 5.881, 2.079], [5.881, 1.96, 2.079], [1.96, 0.0, 3.465], [1.96, 3.921, 3.465], [5.881, 0.0, 3.465], [5.881, 3.921, 3.465], [3.921, 3.921, 4.852], [3.921, 0.0, 4.852], [7.841, 3.921, 4.852], [7.841, 0.0, 4.852], [3.963, 5.875, 6.294], [4.013, 1.961, 6.221], [7.804, 5.878, 6.242], [7.785, 1.96, 6.223], [1.976, 1.928, 7.433], [1.924, 5.831, 7.602], [5.906, 1.988, 7.746], [5.918, 5.874, 7.773], [1.888, 0.05, 8.868], [1.912, 3.768, 8.896], [5.888, 0.028, 9.177], [5.991, 3.92, 9.226], [3.787, 3.876, 10.341], [3.717, 0.052, 10.384], [0.453, 5.779, 10.558], [0.106, 0.733, 10.52], [0.278, 2.99, 10.713], [3.432, 5.855, 11.757], [3.622, 1.99, 11.922], [5.822, 3.849, 12.447], [5.783, 0.001, 12.466], [1.718, 0.159, 13.177], [1.731, 3.886, 13.424], [7.583, 5.904, 13.378], [4.247, 5.813, 14.33], [7.041, 1.898, 14.32], [3.808, 3.339, 15.816], [6.638, 4.403, 15.361], [4.699, 0.64, 15.456], [1.32, 1.896, 15.688], [2.378, 7.013, 16.019], [-0.46, 7.231, 15.944], [4.707, 5.803, 17.351], [1.341, 4.443, 17.353], [6.391, 2.373, 17.416], [2.881, 1.136, 18.158], [1.471, 6.655, 19.386], [6.81, 4.767, 19.425], [3.705, 3.831, 19.124], [0.557, 1.568, 20.023], [6.446, 7.602, 19.0], [-0.249, 7.214, 22.008], [4.3, 6.296, 20.96], [1.456, 4.059, 21.102], [5.476, 2.174, 20.711], [2.508, 0.926, 22.6]]}, "structure_relaxed_in_r2scan": {"lattice_angstrom": [[7.841, 0.0, 0.0], [0.0, 7.841, 0.0], [3.05, 1.159, 36.142]], "species": ["Si", "Ag", "Ag", "Ag", "Y", "Ag", "Ge", "Ge", "Y", "Y", "Y", "Y", "Si", "Si", "Si", "Si", "Ge", "Ge", "Ge", "Ge", "Si", "Si", "Si", "Si", "Ge", "Ge", "Ge", "Ge", "Si", "Si", "Si", "Si", "Ge", "Ge", "Ge", "Ge", "Si", "Si", "Si", "Si", "Ge", "Ge", "Ge", "Ge", "Si", "Si", "Si", "Si", "Ge", "Ge", "Ge", "Ge", "Si", "Si", "Si", "Si", "Ge", "Ge", "Ge", "Ge", "Si", "Si", "Si", "Si", "Ge", "Ge", "Ge", "Ge", "Si", "Si", "Y", "Si", "Si", "Ge", "Ge", "Y", "Y", "Y", "Y", "Ge", "Ag", "Ge", "Ag", "Ag", "Ag", "Ge", "Ag", "Y", "Y", "Y", "Y", "Y", "Ag", "Ag", "Ag", "Ag", "Ag", "Y", "Y", "Y", "Y", "Y"], "cartesian_positions_angstrom": [[2.213, 7.484, -12.948], [3.58, 3.543, -13.61], [4.434, 8.838, -13.072], [7.071, 4.504, -12.892], [1.414, 2.237, -12.236], [1.841, 5.292, -11.876], [6.432, 2.049, -11.789], [5.845, 6.078, -11.354], [3.886, 7.836, -10.301], [4.115, 3.845, -10.448], [-0.088, 3.987, -9.845], [7.864, 7.773, -9.988], [2.016, 2.009, -9.331], [2.115, 5.808, -9.22], [5.807, 1.909, -9.101], [5.844, 5.92, -8.95], [2.012, 3.892, -7.696], [2.023, 0.016, -7.72], [5.804, 3.862, -7.582], [5.839, 0.039, -7.542], [3.876, 3.914, -6.216], [3.884, 0.006, -6.214], [0.013, 3.92, -6.273], [0.039, 0.003, -6.267], [3.921, 5.881, -4.852], [3.921, 1.96, -4.852], [0.0, 5.881, -4.852], [0.0, 1.96, -4.852], [5.881, 1.96, -3.465], [5.881, 5.881, -3.465], [1.96, 1.96, -3.465], [1.96, 5.881, -3.465], [5.881, 3.921, -2.079], [5.881, 0.0, -2.079], [1.96, 3.921, -2.079], [1.96, 0.0, -2.079], [0.0, 0.0, -0.693], [0.0, 3.921, -0.693], [3.921, 0.0, -0.693], [3.921, 3.921, -0.693], [0.0, 1.96, 0.693], [0.0, 5.881, 0.693], [3.921, 1.96, 0.693], [3.921, 5.881, 0.693], [1.96, 5.881, 2.079], [1.96, 1.96, 2.079], [5.881, 5.881, 2.079], [5.881, 1.96, 2.079], [1.96, 0.0, 3.465], [1.96, 3.921, 3.465], [5.881, 0.0, 3.465], [5.881, 3.921, 3.465], [3.921, 3.921, 4.852], [3.921, 0.0, 4.852], [7.841, 3.921, 4.852], [7.841, 0.0, 4.852], [3.94, 5.894, 6.265], [4.023, 1.971, 6.234], [7.795, 5.884, 6.255], [7.787, 1.96, 6.231], [1.989, 1.912, 7.441], [1.937, 5.751, 7.596], [5.911, 2.113, 7.773], [5.866, 5.89, 7.74], [1.926, 0.001, 8.857], [1.762, 3.695, 8.915], [5.897, 0.092, 9.095], [6.019, 4.039, 9.304], [3.734, 3.892, 10.264], [3.764, 0.047, 10.375], [0.592, 5.426, 10.681], [0.132, 0.428, 10.428], [0.205, 2.346, 11.725], [3.527, 5.845, 11.773], [3.724, 2.004, 11.903], [5.788, 3.889, 12.437], [5.895, 0.036, 12.403], [1.837, 0.157, 13.103], [1.877, 3.871, 13.555], [7.668, 5.892, 13.416], [4.399, 5.806, 14.336], [7.273, 1.927, 14.177], [3.826, 3.303, 15.877], [6.741, 4.372, 15.355], [4.684, 0.566, 15.444], [1.458, 1.788, 15.725], [2.387, 6.781, 15.978], [-0.427, 7.255, 15.933], [4.752, 5.686, 17.351], [1.299, 4.33, 17.48], [6.36, 2.359, 17.408], [3.027, 0.975, 18.124], [1.584, 6.556, 19.488], [6.837, 4.888, 19.534], [3.69, 3.741, 19.129], [0.564, 1.454, 19.745], [6.157, 7.676, 19.015], [-0.304, 7.241, 21.79], [4.298, 6.128, 21.069], [1.441, 3.849, 21.131], [5.587, 2.308, 20.744], [2.491, 0.852, 22.628]]}}, {"contact_face": "(110)", "contact_strains_percent": [2.6, -3.2], "area_angstrom2": 92.2, "formula": "Ag25Ge61Si54Y32", "electron_barrier_eV": 0.3, "hole_barrier_eV": 0.73, "interface_energy_J_per_m2": -0.57, "rough_electron_barriers_at_the_semiconductors_upper_and_lower_faces_from_the_field_in_its_middle_eV": [0.22, 0.38], "k_mesh": [4, 4, 1], "largest_force_eV_per_angstrom": 0.081, "relaxation_settled": true, "thickest_mixed_layer_angstrom": 4.4, "contact_atoms": 57, "contact_atoms_over_3.6_angstrom_from_the_semiconductors": 23, "structure_from_the_learned_potential": {"lattice_angstrom": [[3.921, 7.841, 0.0], [-7.841, 7.841, 0.0], [-2.48, 5.081, 41.203]], "species": ["Ag", "Y", "Y", "Ag", "Y", "Ag", "Ag", "Y", "Y", "Ag", "Ag", "Ag", "Ag", "Ag", "Ge", "Ge", "Y", "Y", "Y", "Y", "Y", "Y", "Ge", "Ge", "Ge", "Ge", "Si", "Y", "Si", "Si", "Si", "Si", "Si", "Ge", "Ge", "Ge", "Ge", "Ge", "Ge", "Si", "Si", "Si", "Si", "Si", "Si", "Ge", "Ge", "Ge", "Ge", "Ge", "Ge", "Si", "Si", "Si", "Si", "Si", "Si", "Ge", "Ge", "Ge", "Ge", "Ge", "Ge", "Si", "Si", "Si", "Si", "Si", "Si", "Ge", "Ge", "Ge", "Ge", "Ge", "Ge", "Si", "Si", "Si", "Si", "Si", "Si", "Ge", "Ge", "Ge", "Ge", "Ge", "Ge", "Si", "Si", "Si", "Si", "Si", "Si", "Ge", "Ge", "Ge", "Ge", "Ge", "Ge", "Si", "Si", "Si", "Si", "Si", "Si", "Ge", "Ge", "Ge", "Ge", "Ge", "Ge", "Si", "Si", "Si", "Si", "Si", "Si", "Ge", "Ge", "Ge", "Ge", "Ge", "Ge", "Si", "Y", "Si", "Si", "Si", "Si", "Si", "Ge", "Ge", "Ge", "Ge", "Y", "Y", "Y", "Y", "Ag", "Y", "Ge", "Ge", "Y", "Ag", "Y", "Ag", "Y", "Ge", "Ag", "Y", "Ag", "Ag", "Y", "Ag", "Y", "Ag", "Y", "Ag", "Y", "Ag", "Y", "Ag", "Y", "Ag", "Y", "Ag", "Y", "Ag", "Y", "Ag", "Y", "Ag"], "cartesian_positions_angstrom": [[-1.625, 4.218, -18.766], [-1.201, 7.061, -18.247], [1.373, 9.348, -18.079], [-4.23, 8.418, -17.842], [0.888, 2.702, -17.86], [1.517, 6.016, -18.573], [-7.569, 7.647, -18.436], [-4.253, 5.186, -17.468], [-3.862, 12.607, -17.428], [-1.656, 10.014, -17.058], [-6.203, 7.344, -15.978], [2.341, 7.304, -16.105], [-1.595, 4.311, -16.022], [-2.398, 7.402, -15.712], [1.685, 4.235, -15.534], [-2.045, 12.01, -15.166], [-4.211, 9.802, -15.056], [-0.057, 1.969, -14.462], [0.07, 9.995, -14.523], [-0.036, 6.068, -14.028], [-4.063, 13.691, -13.847], [-4.007, 5.858, -13.748], [-5.935, 7.973, -13.278], [1.917, 8.025, -13.262], [-2.079, 8.316, -13.214], [-1.832, 3.944, -13.252], [-5.693, 11.497, -13.15], [-2.59, 11.169, -12.198], [0.171, 3.848, -11.858], [-0.053, 7.988, -11.794], [-0.032, 0.134, -11.764], [-3.71, 3.819, -11.776], [-4.012, 8.052, -11.736], [-3.844, 13.582, -10.699], [0.062, 5.889, -10.51], [-3.872, 5.911, -10.468], [-0.046, 2.015, -10.307], [-4.128, 9.959, -10.268], [-0.042, 9.818, -10.257], [2.077, 5.856, -9.176], [-1.98, 13.725, -9.135], [-1.908, 5.893, -9.09], [-2.082, 9.808, -8.964], [1.934, 9.808, -8.925], [-5.978, 9.78, -8.871], [1.995, 7.773, -7.663], [-1.972, 11.805, -7.645], [-1.938, 7.815, -7.632], [1.946, 3.972, -7.635], [-1.963, 3.968, -7.619], [-5.893, 7.77, -7.61], [-0.001, -0.02, -6.231], [-0.001, 3.942, -6.236], [0.029, 7.827, -6.254], [-3.936, 3.936, -6.245], [-3.913, 7.827, -6.247], [-3.928, 11.778, -6.248], [0.0, 1.96, -4.852], [0.0, 5.881, -4.852], [0.0, 9.802, -4.852], [-3.921, 5.881, -4.852], [-3.921, 9.802, -4.852], [-3.921, 13.722, -4.852], [-1.96, 13.722, -3.465], [-5.881, 9.802, -3.465], [1.96, 5.881, -3.465], [1.96, 9.802, -3.465], [-1.96, 5.881, -3.465], [-1.96, 9.802, -3.465], [-5.881, 7.841, -2.079], [1.96, 3.921, -2.079], [1.96, 7.841, -2.079], [-1.96, 3.921, -2.079], [-1.96, 7.841, -2.079], [-1.96, 11.762, -2.079], [-3.921, 3.921, -0.693], [-3.921, 7.841, -0.693], [-3.921, 11.762, -0.693], [0.0, 0.0, -0.693], [0.0, 3.921, -0.693], [0.0, 7.841, -0.693], [-3.921, 5.881, 0.693], [-3.921, 9.802, 0.693], [-3.921, 13.722, 0.693], [0.0, 1.96, 0.693], [0.0, 5.881, 0.693], [0.0, 9.802, 0.693], [1.96, 9.802, 2.079], [-1.96, 5.881, 2.079], [-1.96, 9.802, 2.079], [-5.881, 5.881, 2.079], [-5.881, 9.802, 2.079], [1.96, 5.881, 2.079], [-1.96, 3.921, 3.465], [-1.96, 7.841, 3.465], [-1.96, 11.762, 3.465], [-5.881, 7.841, 3.465], [1.96, 3.921, 3.465], [1.96, 7.841, 3.465], [0.0, 0.0, 4.852], [0.0, 3.921, 4.852], [0.0, 7.841, 4.852], [-3.921, 3.921, 4.852], [-3.921, 7.841, 4.852], [-3.921, 11.762, 4.852], [0.058, 1.955, 6.182], [-0.012, 5.874, 6.272], [-0.023, 9.798, 6.237], [-3.936, 5.88, 6.258], [-3.918, 9.819, 6.249], [-3.897, 13.712, 6.265], [2.017, 9.643, 7.489], [-1.975, 9.9, 7.666], [-5.883, 9.839, 7.635], [1.963, 5.833, 7.634], [-1.997, 5.84, 7.689], [-1.941, 13.699, 7.711], [-1.935, 3.648, 8.896], [-2.016, 7.931, 9.018], [1.986, 7.771, 8.994], [-5.929, 7.894, 9.023], [1.94, 3.933, 9.069], [-1.829, 11.796, 9.226], [0.008, 8.268, 10.272], [-3.123, 5.454, 10.676], [-4.026, 8.158, 10.446], [-0.088, 3.833, 10.419], [3.9, 7.804, 10.492], [0.235, 10.55, 10.602], [-3.929, 11.92, 10.482], [-0.098, 1.903, 11.941], [-0.371, 5.731, 11.872], [-3.889, 13.792, 12.12], [-3.924, 10.019, 12.004], [-1.987, 7.997, 12.486], [-1.62, 11.74, 12.5], [1.644, 7.862, 12.609], [1.789, 3.943, 12.756], [-2.386, 3.09, 12.917], [-5.614, 7.73, 12.979], [-3.366, 5.504, 13.594], [-0.442, 9.408, 14.3], [-0.486, 5.686, 14.874], [-0.321, 2.261, 14.717], [-3.313, 10.376, 15.057], [-1.648, 13.221, 15.298], [3.443, 6.238, 15.246], [-3.436, 7.406, 15.251], [-5.919, 11.597, 15.785], [-3.196, 3.581, 15.993], [1.51, 8.4, 15.77], [-6.114, 8.551, 15.915], [-4.443, 12.494, 18.636], [-4.316, 9.689, 17.803], [1.583, 8.691, 18.721], [1.016, 6.054, 17.457], [-4.652, 6.599, 17.907], [-1.754, 11.476, 17.747], [0.118, 2.953, 17.802], [-7.593, 7.52, 18.11], [-1.339, 8.378, 17.07], [-1.769, 5.485, 17.897], [2.973, 7.122, 21.325], [-5.939, 11.683, 21.098], [-3.372, 3.929, 20.07], [0.296, 8.781, 21.291], [-5.946, 8.795, 20.257], [-2.121, 13.279, 20.447], [-0.264, 5.805, 20.465], [-0.776, 2.493, 21.024], [-2.363, 9.791, 20.177], [-3.245, 6.907, 20.717]]}, "structure_relaxed_in_r2scan": {"lattice_angstrom": [[3.921, 7.841, 0.0], [-7.841, 7.841, 0.0], [-2.371, 5.024, 41.119]], "species": ["Ag", "Y", "Y", "Ag", "Y", "Ag", "Ag", "Y", "Y", "Ag", "Ag", "Ag", "Ag", "Ag", "Ge", "Ge", "Y", "Y", "Y", "Y", "Y", "Y", "Ge", "Ge", "Ge", "Ge", "Si", "Y", "Si", "Si", "Si", "Si", "Si", "Ge", "Ge", "Ge", "Ge", "Ge", "Ge", "Si", "Si", "Si", "Si", "Si", "Si", "Ge", "Ge", "Ge", "Ge", "Ge", "Ge", "Si", "Si", "Si", "Si", "Si", "Si", "Ge", "Ge", "Ge", "Ge", "Ge", "Ge", "Si", "Si", "Si", "Si", "Si", "Si", "Ge", "Ge", "Ge", "Ge", "Ge", "Ge", "Si", "Si", "Si", "Si", "Si", "Si", "Ge", "Ge", "Ge", "Ge", "Ge", "Ge", "Si", "Si", "Si", "Si", "Si", "Si", "Ge", "Ge", "Ge", "Ge", "Ge", "Ge", "Si", "Si", "Si", "Si", "Si", "Si", "Ge", "Ge", "Ge", "Ge", "Ge", "Ge", "Si", "Si", "Si", "Si", "Si", "Si", "Ge", "Ge", "Ge", "Ge", "Ge", "Ge", "Si", "Y", "Si", "Si", "Si", "Si", "Si", "Ge", "Ge", "Ge", "Ge", "Y", "Y", "Y", "Y", "Ag", "Y", "Ge", "Ge", "Y", "Ag", "Y", "Ag", "Y", "Ge", "Ag", "Y", "Ag", "Ag", "Y", "Ag", "Y", "Ag", "Y", "Ag", "Y", "Ag", "Y", "Ag", "Y", "Ag", "Y", "Ag", "Y", "Ag", "Y", "Ag", "Y", "Ag"], "cartesian_positions_angstrom": [[-1.702, 4.175, -18.653], [-1.321, 7.076, -18.29], [1.304, 9.28, -18.099], [-4.251, 8.442, -17.798], [0.829, 2.651, -17.758], [1.42, 6.013, -18.477], [-7.664, 7.629, -18.429], [-4.301, 5.262, -17.4], [-3.902, 12.606, -17.38], [-1.696, 10.042, -17.078], [-6.316, 7.543, -15.987], [2.269, 7.327, -16.014], [-1.771, 4.179, -15.93], [-2.34, 7.365, -15.691], [1.735, 4.178, -15.478], [-2.055, 11.998, -15.14], [-4.19, 9.759, -15.018], [-0.016, 1.972, -14.312], [0.096, 9.991, -14.537], [-0.03, 6.029, -14.134], [-4.035, 13.67, -13.803], [-3.995, 5.864, -13.75], [-5.908, 7.911, -13.19], [1.912, 8.001, -13.261], [-2.068, 8.299, -13.204], [-1.808, 3.961, -13.182], [-5.658, 11.47, -13.105], [-2.56, 11.137, -12.172], [0.223, 3.882, -11.811], [-0.053, 7.969, -11.805], [-0.029, 0.107, -11.724], [-3.687, 3.83, -11.752], [-3.983, 8.018, -11.683], [-3.843, 13.568, -10.677], [0.059, 5.906, -10.48], [-3.871, 5.895, -10.44], [-0.034, 2.022, -10.315], [-4.103, 9.937, -10.247], [-0.018, 9.8, -10.272], [2.079, 5.871, -9.154], [-1.98, 13.738, -9.12], [-1.907, 5.885, -9.063], [-2.056, 9.799, -8.959], [1.95, 9.804, -8.926], [-5.969, 9.777, -8.871], [2.002, 7.782, -7.651], [-1.97, 11.802, -7.649], [-1.926, 7.816, -7.623], [1.948, 3.973, -7.632], [-1.964, 3.955, -7.61], [-5.885, 7.778, -7.6], [0.006, -0.019, -6.224], [0.0, 3.938, -6.234], [0.035, 7.828, -6.248], [-3.936, 3.936, -6.243], [-3.904, 7.83, -6.243], [-3.925, 11.775, -6.247], [0.0, 1.96, -4.852], [0.0, 5.881, -4.852], [0.0, 9.802, -4.852], [-3.921, 5.881, -4.852], [-3.921, 9.802, -4.852], [-3.921, 13.722, -4.852], [-1.96, 13.722, -3.465], [-5.881, 9.802, -3.465], [1.96, 5.881, -3.465], [1.96, 9.802, -3.465], [-1.96, 5.881, -3.465], [-1.96, 9.802, -3.465], [-5.881, 7.841, -2.079], [1.96, 3.921, -2.079], [1.96, 7.841, -2.079], [-1.96, 3.921, -2.079], [-1.96, 7.841, -2.079], [-1.96, 11.762, -2.079], [-3.921, 3.921, -0.693], [-3.921, 7.841, -0.693], [-3.921, 11.762, -0.693], [0.0, 0.0, -0.693], [0.0, 3.921, -0.693], [0.0, 7.841, -0.693], [-3.921, 5.881, 0.693], [-3.921, 9.802, 0.693], [-3.921, 13.722, 0.693], [0.0, 1.96, 0.693], [0.0, 5.881, 0.693], [0.0, 9.802, 0.693], [1.96, 9.802, 2.079], [-1.96, 5.881, 2.079], [-1.96, 9.802, 2.079], [-5.881, 5.881, 2.079], [-5.881, 9.802, 2.079], [1.96, 5.881, 2.079], [-1.96, 3.921, 3.465], [-1.96, 7.841, 3.465], [-1.96, 11.762, 3.465], [-5.881, 7.841, 3.465], [1.96, 3.921, 3.465], [1.96, 7.841, 3.465], [0.0, 0.0, 4.852], [0.0, 3.921, 4.852], [0.0, 7.841, 4.852], [-3.921, 3.921, 4.852], [-3.921, 7.841, 4.852], [-3.921, 11.762, 4.852], [0.047, 1.961, 6.193], [0.001, 5.879, 6.256], [-0.026, 9.796, 6.234], [-3.928, 5.889, 6.249], [-3.945, 9.808, 6.23], [-3.918, 13.724, 6.268], [2.004, 9.664, 7.504], [-2.006, 9.859, 7.617], [-5.885, 9.839, 7.638], [1.948, 5.868, 7.655], [-1.974, 5.88, 7.651], [-1.943, 13.74, 7.672], [-1.926, 3.732, 8.846], [-1.989, 7.935, 9.032], [1.954, 7.817, 9.03], [-5.936, 7.895, 9.019], [1.94, 3.941, 9.073], [-1.883, 11.783, 9.09], [-0.004, 8.454, 10.324], [-2.891, 5.51, 10.804], [-4.023, 8.116, 10.439], [-0.085, 3.822, 10.426], [3.912, 7.798, 10.472], [0.111, 10.787, 10.306], [-3.896, 11.913, 10.473], [-0.116, 1.894, 11.92], [-0.256, 5.716, 11.869], [-3.822, 13.801, 12.111], [-3.898, 10.004, 11.978], [-1.964, 7.961, 12.515], [-1.583, 11.738, 12.467], [1.658, 7.813, 12.592], [1.833, 3.936, 12.72], [-2.392, 3.008, 12.867], [-5.649, 7.828, 13.008], [-3.283, 5.454, 13.65], [-0.412, 9.335, 14.305], [-0.476, 5.677, 14.872], [-0.28, 2.19, 14.685], [-3.259, 10.365, 15.05], [-1.591, 13.161, 15.259], [3.505, 6.198, 15.212], [-3.562, 7.452, 15.247], [-5.89, 11.567, 15.701], [-3.19, 3.519, 15.98], [1.539, 8.329, 15.768], [-6.128, 8.531, 15.976], [-4.413, 12.42, 18.584], [-4.249, 9.61, 17.795], [1.526, 8.75, 18.694], [1.059, 6.054, 17.479], [-4.67, 6.52, 17.884], [-1.724, 11.386, 17.798], [0.169, 2.917, 17.748], [-7.674, 7.478, 18.133], [-1.406, 8.278, 17.097], [-1.735, 5.383, 17.882], [2.932, 7.072, 21.233], [-5.973, 11.633, 21.005], [-3.427, 3.92, 20.061], [0.316, 8.736, 21.299], [-5.956, 8.756, 20.259], [-2.131, 13.26, 20.367], [-0.272, 5.729, 20.425], [-0.797, 2.444, 20.998], [-2.354, 9.744, 20.2], [-3.225, 6.878, 20.667]]}}], "notes_on_the_results": {"notes": ["at electron barriers under 0.13 eV the Fermi level is inside r²SCAN's own conduction band, whose electrons may hold the barrier up", "in all of its cells the two crystals have mixed, so the interface isn't abrupt: the barrier there is that of the mixed layer found, and not of the contact's own crystal and face, and the interface energy includes the heat of that reaction, as far as this thin cell and short search let it go", "the search could add or remove atoms at the chemical potentials given, as if from a reservoir, and the interface energy includes what that gained; had the two crystals been their only source, with pure elements left over, the same cells would give −0.48 J/m², or less if those elements reacted in turn"]}, "run_times": ["structure search with the learned potential PET-MAD, 2 runs (102 to 172 atoms): 326 to 551 s each on 16 vCPUs (Intel Xeon).", "r²SCAN relaxation in our DFT code, 2 runs (102 to 172 atoms): 189 to 372 s each on 16 vCPUs (AMD EPYC).", "r²SCAN single point in our DFT code (102 atoms): 504 s on 16 vCPUs (AMD EPYC).", "r²SCAN single point in our DFT code (172 atoms): 259 s on 60 vCPUs (AMD EPYC)."]}